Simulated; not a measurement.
{"formula": "ScMg4", "space_group": "I4/m", "property": "Bader charges", "method": {"name": "r²SCAN, with Bader's analysis of the density", "program": "our DFT code", "known_error": "In our tests on over 100 crystals, our DFT code's and VASP's mean charges of an element differed by 0.01 e in the median, and by about 0.3 e at most, in perchlorates, where our DFT code's match a calculation with all the electrons."}, "notes": ["A Bader charge is not an oxidation state: in a salt it's usually smaller, and in an alloy it also counts how the atoms share the space.", "Our own script averages the atoms' charges, and gives any maximum of the density on a bond between two like atoms of a non-metal or metalloid to those atoms.", "Electrons between the atoms, as in an electride, count as an atom's unless the density has a maximum there."], "caution": "The crystal's structure or ground state is in some doubt; see the notes after the results.", "values": {"mean_charges_e": {"Sc": 0.64, "Mg": -0.16}, "mean_basin_volumes_Å3": {"Sc": 21.4, "Mg": 23.4}}, "structure": {"cell": {"a": 6.951, "c": 4.761}, "sites": [["Sc", "2a", 0, 0, 0], ["Mg", "8h", 0.2011, 0.4125, 0]], "relaxed_in": "r²SCAN", "starting_structure": "a calculated one from the Alexandria database"}, "ground_state": {"method": "r²SCAN", "program": "our DFT code", "energy_above_hull_meV_per_atom": 58, "magnetic_order": "ferromagnetic", "kind_of_order_is_decided_in_this_method": false}, "notes_on_the_results": {"notes": ["The remaining notes are on the crystal's structure and ground state.", "Another structure of this formula, one from Alexandria in space group I4/mmm, lies 52 meV per atom below the crystal.", "The magnetic order is undecided, since the lowest states are too close to rank with confidence. DFT often gives a metal weak moments that the real one lacks, so this one's may not be real."]}, "run_times": {"this_property": ["Our DFT code, r²SCAN single point with Bader charges (5 atoms, 768 k-points, spin-polarised): 89 s on 4 vCPUs (Intel Xeon)."]}}